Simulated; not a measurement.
{"formula": "La2RhAgGa", "space_group": "P2_1/m", "property": "electric field gradients and quadrupole couplings", "method": {"name": "r²SCAN", "program": "dft", "known_error": "In our tests on 74 crystals, 83 quadrupole couplings of various elements lay typically 10% from the measured ones, and within 25% four times in five, though small ones can be far off."}, "notes": ["The gradients are for atoms at rest. Vzz is the tensor's principal value of largest size. A coupling is the size of eQVzz/h, for the isotope's tabulated quadrupole moment Q (Stone, IAEA, INDC(NDS)-0833, 2021). A site's number counts its element's sites in the structure's order."], "caution": "Some of these results are doubtful; see the notes after them.", "values": {"sites": {"La1": {"Vzz_1e21_V_per_m2": 5.99, "asymmetry": 0.15, "isotope": "139La", "quadrupole_coupling_size_MHz": 29.8, "highest_NQR_line_MHz": 6.38}, "La2": {"Vzz_1e21_V_per_m2": 10.9, "asymmetry": 0.42, "isotope": "139La", "quadrupole_coupling_size_MHz": 54.4, "highest_NQR_line_MHz": 11.4}, "Rh": {"Vzz_1e21_V_per_m2": -11.6, "asymmetry": 0.87}, "Ag": {"Vzz_1e21_V_per_m2": 8.67, "asymmetry": 0.46}, "Ga": {"Vzz_1e21_V_per_m2": -8.07, "asymmetry": 0.58, "Vzz_axis": "at 14° to its shortest bond (to Rh)", "isotope": "69Ga", "quadrupole_coupling_size_MHz": 33.4, "highest_NQR_line_MHz": 17.6}}}, "structure": {"cell": {"a": 7.45, "b": 4.506, "c": 7.783, "beta": 109.59}, "sites": [["La", "2e", 0.1393, 0.25, 0.3535], ["La", "2e", 0.275, 0.25, 0.9484], ["Rh", "2e", 0.8748, 0.25, 0.9021], ["Ag", "2e", 0.6546, 0.25, 0.3461], ["Ga", "2e", 0.5466, 0.25, 0.677]], "relaxed_in": "r²SCAN", "starting_structure": "a calculated one from the Alexandria database"}, "ground_state": {"method": "r²SCAN", "program": "dft", "energy_above_hull_meV_per_atom": 76, "magnetic_order": "none"}, "notes_on_the_results": {"notes": ["By Löwdin's projections, Ga's p orbital along the axis of Vzz holds 0.86 electrons, and the two across it 0.76 each on average. These counts move charge from anions to cations, so they compare only between sites with like neighbours, and to about 0.03 electron. In our tests an imbalance of under 0.2 electron followed the gradient poorly.", "At La1, La2, Rh and Ag, a coarser mesh of k-points may change the gradient by up to a quarter, or by 0.04 × 10²¹ V/m² where it is small.", "Where the asymmetry is near 1, Vzz's sign and axis say little."]}, "run_times": {"this_property": ["r²SCAN single point with electric field gradients, 2 runs (10 atoms): 37 s (792 k-points) and 54 s (1,584 k-points) on 16 vCPUs (AMD EPYC).", "r²SCAN single point (10 atoms, 378 k-points): 23 s on 16 vCPUs (AMD EPYC).", "Together these used 30 vCPU-minutes."]}}